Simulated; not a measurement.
{"formula": "Sc3IrO7", "space_group": "C222_1", "property": "altermagnetism and spin splitting", "method": {"name": "r²SCAN", "program": "dft", "known_error": "Its classing of a given order agreed with a second analysis for all 137 antiferromagnets in our tests, so it is as sure as the calculated order and structure."}, "notes": ["These values belong to the calculated collinear order, which may well not be the real one, and another order would have others.", "The values leave out spin–orbit coupling.", "The remaining notes are on the crystal's structure and ground state.", "The ground state's band edges weren't searched for again with spin–orbit coupling, so its gap with that may be too wide. The ground state's two gaps alone don't show whether spin–orbit coupling has inverted the bands.", "The magnetic orders were compared without spin–orbit coupling, which is strong on Ir, and can change which is lowest.", "r²SCAN can choose the wrong magnetic order, or give one to a crystal that really has none."], "caution": "Some of these results are doubtful; see the notes after them.", "structure": {"cell": {"a": 7.155, "b": 9.945, "c": 6.954}, "sites": [["Sc", "4a", 0.034, 0, 0], ["Sc", "8c", 0.2325, 0.2648, 0.7546], ["Ir", "4a", 0.5014, 0, 0], ["O", "4b", 0, 0.1316, 0.25], ["O", "4b", 0, 0.5849, 0.25], ["O", "4b", 0, 0.8605, 0.25], ["O", "8c", 0.1943, 0.3695, 0.0352], ["O", "8c", 0.2104, 0.3756, 0.4725]], "relaxed_in": "r²SCAN", "starting_structure": "a calculated one from the Alexandria database"}, "values": {"is_altermagnet": false, "largest_spin_moment_within_a_sphere_μB": 0.82, "best_other_order_less_best_altermagnet_meV_per_magnetic_atom": null}, "ground_state": {"method": "r²SCAN", "program": "dft", "energy_above_hull_meV_per_atom": 62, "magnetic_order": "antiferromagnetic"}, "notes_on_the_results": {"notes": ["In the calculated order, spins are opposed in all of the Ir–Ir pairs at 3.48 Å. The real crystal's pattern can be another.", "It isn't an altermagnet, since a translation takes one spin's atoms to the other's, which makes the two spins' bands the same at every k-point. Of the orders that were searched, the best altermagnet lies within 1 meV per Ir of it, which is too close to rank. That compares the best order of each sort on the structure and k-points of the search's rougher runs, and so leaves out what each gains by relaxing.", "The remaining notes are on the crystal's structure and ground state.", "Without a U, the gap in r²SCAN of a compound with moments on an open d shell can be several times too narrow.", "By the formula's charges, its Ir has four 5d electrons, and in an octahedron spin–orbit coupling usually leaves such an ion with no moment (J = 0). So the real crystal may well have no moments on Ir, and no order of them. In our tests K₂OsBr₆ and Ba₂YIrO₆ kept their moments even with the coupling, though both are really non-magnetic (Warzanowski et al., doi:10.1103/PhysRevB.108.125120, 2023; and Hammerath et al., arXiv:1707.06027, 2017)."]}}